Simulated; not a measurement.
{"film": "amorphous Si₄O₅N₂", "guest": "Os", "method": "Plane-wave PAW DFT in our DFT code, at Γ, in fixed periodic cells with one added atom of the guest. Many starts were proposed by a learned potential, and r²SCAN found every structure here, with a cutoff of 330 eV, coarse grids and a held total spin. Energies are single points at those structures, with a free spin and the program's search for lower electronic states, in r²SCAN, r²SCAN+rVV10 and PBEsol at 570 eV, and in HSE06 and DD-PBE0 at 510 eV. (The cutoffs are smooth, and the program's warnings quote their upper ends, 10% higher.) Another method may prefer another site, spin or path than r²SCAN's. DD-PBE0 is PBE0 with 1/ε∞ of exact exchange, here 0.39. A full shell with a wide gap was tested for a magnetic state only in r²SCAN. There is no spin–orbit coupling, and no thermal or zero-point term. A cell's highest filled and lowest empty Kohn–Sham levels are given where they lie at the guest, shifted for its images, which can put them outside the gap.", "cells": "The film is modelled by 6 periodic cells, with no surface, which were chosen from 32 for a low energy, a wide gap and few dangling bonds. First learned NEP potentials quenched them from the melt at a median rate of about 4 K/ps and a chosen density, with springs against gas molecules, and the learned PET-MAD-S 1.6 annealed those. r²SCAN, in an earlier build of our DFT code, then aged each by keeping whichever of over 100 local disturbances lowered it, and r²SCAN+rVV10 relaxed it to zero stress. This record uses 2 of them.", "check_against_measurements": "We found no measured energy of solution or charge level to check these against. Ten ions' bonds in silica, two silicate glasses and As₂Se₃ were a mean of 3.7% from those in X-ray absorption, and mostly too long, which missed our mark of 3%. The measured ions have compensating charges nearby, which these lack, and six are in a glass of another composition.", "known_errors": "Cells scatter by a median 0.14 eV, and in 10 trials another seed's first search moved the stablest energy by a mean of 0.15 eV (each about 6% of a typical one), and at worst by 0.65 eV. In cells four times as large, 9 energies at charge +1 moved by a mean of 0.02 eV (about 1%), 16 at +2 by 0.10 eV (2%), and 10 at higher charges by 0.25 eV (5%), and at worst by 0.53 eV. About a tenth of charged sites have a potential that is centred away from the guest, and can be further off. VASP's r²SCAN, at the same structures, differed from 21 energies of solution by a mean of 0.04 eV (1.5%). A search twice as hard found a site over 0.1 eV lower for 16 of 81 charges, and ended that much higher for 3. Real films have rarer and deeper sites, and other defects, than a few small cells do, and their density may differ.", "film_alone": {"atoms_in_a_cell": {"N": 20, "O": 50, "Si": 40}, "density_g_per_cm3": 2.5, "r²SCAN_permittivity_at_Γ_as_a_median_of_three_cells": {"static": 4.71, "optical": 2.55}, "gap_at_Γ_eV": {"r²SCAN": 4.7, "r²SCAN+rVV10": 4.6, "PBEsol": 4.09, "HSE06": 5.65, "DD-PBE0": 7.7}}, "definitions": "An energy of solution is that of moving one atom from its own crystal (hcp Os, relaxed in each semilocal method on a dense mesh), or from the vacuum, to the lowest site found in a cell. Any electrons go to or from the middle of that method's gap. A real contact sets another Fermi level, and each eV higher adds the charge × 1 eV, so a negative energy needn't mean that the metal dissolves. A charge is the whole cell's, and needn't be the guest's oxidation state. Its images are corrected by Kumagai and Oba's scheme. Charges from −1 to +3 were tried. A learned potential relaxed over 100 starts in a cell, in its voids and its bonds, and at each charge r²SCAN relaxed the lowest few and some others. The guest replaces no atom, so a slow reaction with the film could end lower. A charge has values only if r²SCAN leaves no loose electron, hole or spin in the film in at least half of the cells, though the film's own bonds may take up or give a pair of electrons. A level under 0 or over the gap lies in a band. Two of the film's atoms count as bonded up to 0.33 Å over their covalent radii's sum, unless both are Si, Ge, B or P and they share two or more N, O or C neighbours. A bond is listed as broken or made only if their distance also changes by over 0.5 Å, and a metal's contacts with metals, Si or Ge aren't listed.", "stablest_charge_at_mid-gap": {"r²SCAN": "0", "r²SCAN+rVV10": "0", "PBEsol": "0", "HSE06": "0", "DD-PBE0": "0"}, "its_mean_energy_of_solution_eV": {"from_its_crystal": {"r²SCAN": 3.75, "r²SCAN+rVV10": 3.8, "PBEsol": 4.43}, "from_the_free_atom": {"r²SCAN": -4.33, "r²SCAN+rVV10": -4.76, "PBEsol": -5.04, "HSE06": -3.74, "DD-PBE0": -3.51}}, "references'_moments_μB": {"the_free_atom": 4.0}, "mean_charge_levels_over_the_valence_edge_eV": {"r²SCAN": {"+3/+2": -0.65, "+2/+1": 0.27, "+1/0": 1.57, "0/−1": 2.89}, "r²SCAN+rVV10": {"+3/+2": -0.63, "+2/+1": 0.29, "+1/0": 1.57, "0/−1": 2.87}, "PBEsol": {"+3/+2": -0.47, "+2/+1": 0.13, "+1/0": 1.21, "0/−1": 2.27}, "HSE06": {"+3/+2": 0.01, "+2/+1": 0.88, "+1/0": 2.27, "0/−1": 3.6}, "DD-PBE0": {"+3/+2": 1.03, "+2/+1": 1.99, "+1/0": 3.48, "0/−1": 4.91}}, "methods_agree_on": {"the_stablest_charge": true, "the_sign_from_its_crystal": true, "the_sign_from_the_free_atom": true}, "by_charge": {"−1": {"mean_from_its_crystal_eV": {"r²SCAN": 4.3, "r²SCAN+rVV10": 4.37, "PBEsol": 4.66}, "mean_from_the_free_atom_eV": {"r²SCAN": -3.79, "r²SCAN+rVV10": -4.19, "PBEsol": -4.81, "HSE06": -2.95, "DD-PBE0": -2.45}, "r²SCAN_lowest_sites": {"cell 1": {"from_its_crystal_eV": 5.3, "charge_correction_in_that_eV": 0.33, "film's_bonds_changed": {"broken": {"Si–N": 2}, "made": {"Si–Si": 1}}, "neighbours_Å": "N 1.99, N 2.03, Si 2.30, Si 2.34, O 2.67", "guest's_Bader_charge_e": -0.67, "cell's_moment_μB": 1.0, "guest's_Hirshfeld_moment_μB": 0.81, "highest_filled_level": {"over_the_film's_valence_edge_eV": 3.01, "share_on_the_guest": 0.65}, "lowest_empty_level": {"over_the_film's_valence_edge_eV": 4.51, "share_on_the_guest": 0.68}, "atoms_within_3.6_Å_of_the_guest_xyz": "N 0.08 -1.86 0.72; N -1.08 1.63 -0.55; Si 2.17 -0.72 -0.29; Si 1.37 1.19 -1.48; O -1.88 0.71 1.76; Si 1.04 -1.47 2.08; Si -2.41 1.64 0.47; O -0.60 -1.13 -2.86; Si -1.02 2.01 -2.19; N 2.62 -1.06 1.40; O 2.83 0.45 -1.33; N 0.46 1.38 -2.95; Si -0.20 -3.28 -0.16; Si -1.02 0.61 3.15; O 1.55 2.79 -1.21; N 0.24 -0.56 3.40; O 2.66 -2.04 -1.13"}, "cell 2": {"from_its_crystal_eV": 3.3, "charge_correction_in_that_eV": 0.35, "film's_bonds_changed": {"broken": {"Si–N": 3, "Si–O": 1}, "made": {"Si–N": 1, "Si–O": 1}}, "neighbours_Å": "N 1.93, N 2.18, Si 2.31, Si 2.31", "guest's_Bader_charge_e": -0.48, "cell's_moment_μB": 1.0, "guest's_Hirshfeld_moment_μB": 0.79, "highest_filled_level": {"over_the_film's_valence_edge_eV": 2.77, "share_on_the_guest": 0.68}, "lowest_empty_level": {"over_the_film's_valence_edge_eV": 4.26, "share_on_the_guest": 0.64}, "atoms_within_3.6_Å_of_the_guest_xyz": "N 1.38 -1.34 -0.09; N -1.61 1.46 0.02; Si -1.54 0.82 -1.52; Si 1.31 1.39 1.31; Si 2.31 -1.55 -1.51; O 0.36 1.77 2.60; O 2.49 0.50 2.07; O -2.80 -0.14 -2.00; Si 2.28 -2.55 0.73; O 1.42 1.23 -3.00; Si -2.84 1.85 1.06; O -1.19 1.57 -2.96"}}}, "0": {"mean_from_its_crystal_eV": {"r²SCAN": 3.75, "r²SCAN+rVV10": 3.8, "PBEsol": 4.43}, "mean_from_the_free_atom_eV": {"r²SCAN": -4.33, "r²SCAN+rVV10": -4.76, "PBEsol": -5.04, "HSE06": -3.74, "DD-PBE0": -3.51}, "r²SCAN_lowest_sites": {"cell 1": {"from_its_crystal_eV": 4.62, "film's_bonds_changed": {"broken": {"Si–N": 1}}, "neighbours_Å": "N 1.97, Si 2.25, N 2.27", "guest's_Bader_charge_e": -0.13, "cell's_moment_μB": 2.0, "guest's_Hirshfeld_moment_μB": 1.66, "highest_filled_level": {"over_the_film's_valence_edge_eV": 2.4, "share_on_the_guest": 0.79}, "lowest_empty_level": {"over_the_film's_valence_edge_eV": 3.44, "share_on_the_guest": 0.7}, "atoms_within_3.6_Å_of_the_guest_xyz": "N -0.65 0.39 1.81; Si -1.62 -1.54 0.29; N 0.31 -0.52 -2.19; O -2.95 -0.65 0.84; Si -2.38 0.30 2.04; N -1.80 -2.33 -1.23; Si -0.45 0.88 -3.04; Si -0.56 -2.10 -2.36; Si 1.82 -1.53 -2.36; N -0.92 2.36 -2.22; O 3.01 -1.03 -1.39; O -1.67 -2.78 1.38; Si -0.56 -0.02 3.48"}, "cell 2": {"from_its_crystal_eV": 2.89, "film's_bonds_changed": {"broken": {"Si–N": 3, "Si–O": 1}, "made": {"Si–N": 1, "Si–O": 1}}, "neighbours_Å": "N 1.93, N 2.05, Si 2.36, Si 2.38", "guest's_Bader_charge_e": -0.06, "cell's_moment_μB": 2.0, "guest's_Hirshfeld_moment_μB": 1.54, "highest_filled_level": {"over_the_film's_valence_edge_eV": 1.24, "share_on_the_guest": 0.47}, "lowest_empty_level": {"over_the_film's_valence_edge_eV": 2.53, "share_on_the_guest": 0.69}, "atoms_within_3.6_Å_of_the_guest_xyz": "N 1.43 -1.30 -0.15; N -1.58 1.31 -0.06; Si 1.50 1.36 1.21; Si -1.53 0.76 -1.65; O 0.34 1.46 2.37; Si 2.35 -1.58 -1.60; O 2.63 0.46 1.99; Si -2.82 1.77 0.98; O -2.77 -0.20 -2.09; Si 2.30 -2.58 0.65; O -1.12 1.51 -3.05"}}}, "+1": {"mean_from_its_crystal_eV": {"r²SCAN": 4.53, "r²SCAN+rVV10": 4.53, "PBEsol": 5.27}, "mean_from_the_free_atom_eV": {"r²SCAN": -3.55, "r²SCAN+rVV10": -4.03, "PBEsol": -4.2, "HSE06": -3.18, "DD-PBE0": -3.14}, "r²SCAN_lowest_sites": {"cell 1": {"from_its_crystal_eV": 5.19, "charge_correction_in_that_eV": 0.35, "film's_bonds_changed": {"broken": {"Si–N": 1}}, "neighbours_Å": "N 1.92, N 2.27, Si 2.33", "guest's_Bader_charge_e": 0.37, "cell's_moment_μB": 3.0, "guest's_Hirshfeld_moment_μB": 2.44, "highest_filled_level": {"over_the_film's_valence_edge_eV": -0.27, "share_on_the_guest": 0.44}, "lowest_empty_level": {"over_the_film's_valence_edge_eV": 1.5, "share_on_the_guest": 0.82}, "atoms_within_3.6_Å_of_the_guest_xyz": "N -0.70 0.39 1.75; N 0.24 -0.51 -2.20; Si -1.71 -1.57 0.25; O -2.98 -0.62 0.77; Si -2.46 0.30 2.00; N -1.85 -2.30 -1.28; Si -0.62 -2.11 -2.42; Si -0.50 0.87 -3.14; N -0.95 2.30 -2.24; Si 1.76 -1.54 -2.41; O 2.93 -1.01 -1.42; Si -0.61 -0.04 3.46; O -1.69 -2.77 1.34; O -2.46 2.61 -0.12"}, "cell 2": {"from_its_crystal_eV": 3.88, "charge_correction_in_that_eV": 0.32, "film's_bonds_changed": {"broken": {"Si–N": 3, "Si–O": 1}, "made": {"Si–N": 1, "Si–O": 2}}, "neighbours_Å": "N 1.93, N 2.08, Si 2.35", "guest's_Bader_charge_e": 0.43, "cell's_moment_μB": 3.0, "guest's_Hirshfeld_moment_μB": 2.36, "highest_filled_level": {"over_the_film's_valence_edge_eV": 0.06, "share_on_the_guest": 0.42}, "lowest_empty_level": {"over_the_film's_valence_edge_eV": 1.25, "share_on_the_guest": 0.8}, "atoms_within_3.6_Å_of_the_guest_xyz": "N 1.31 -1.42 -0.01; N -1.79 1.06 -0.11; Si 1.43 1.12 1.49; O 0.30 1.38 2.64; Si -2.41 1.07 -1.69; O 1.28 0.80 -2.85; N 0.30 2.86 -1.48; Si 2.20 -1.89 -1.46; O 2.55 0.19 2.24; Si -2.92 1.41 1.15; O -1.17 -1.62 -2.86; O -1.37 1.46 -2.88; N 2.17 2.63 0.97; Si 0.19 2.02 -2.93; Si 2.10 -2.77 0.83"}}}, "+2": {"mean_from_its_crystal_eV": {"r²SCAN": 6.61, "r²SCAN+rVV10": 6.55, "PBEsol": 7.18}, "mean_from_the_free_atom_eV": {"r²SCAN": -1.47, "r²SCAN+rVV10": -2.01, "PBEsol": -2.28, "HSE06": -1.24, "DD-PBE0": -1.28}, "r²SCAN_lowest_sites": {"cell 1": {"from_its_crystal_eV": 7.06, "charge_correction_in_that_eV": 1.2, "film's_bonds_changed": {"broken": {"Si–N": 1}, "made": {"Si–O": 1}}, "neighbours_Å": "N 1.97, N 2.25, O 2.58, N 2.63", "guest's_Bader_charge_e": 1.04, "cell's_moment_μB": 4.0, "guest's_Hirshfeld_moment_μB": 3.28, "highest_filled_level": {"over_the_film's_valence_edge_eV": -0.45, "share_on_the_guest": 0.82}, "lowest_empty_level": {"over_the_film's_valence_edge_eV": 1.11, "share_on_the_guest": 0.74}, "atoms_within_3.6_Å_of_the_guest_xyz": "N -0.28 -1.43 1.33; N -0.47 1.25 -1.82; O -2.06 1.54 0.19; N 0.61 -1.55 -2.04; Si -0.09 -0.20 -2.86; Si -1.40 -2.60 0.74; Si -2.20 1.53 -1.45; O 0.34 0.33 3.15; Si -0.22 -1.18 3.06; N -1.42 -3.16 -0.88"}, "cell 2": {"from_its_crystal_eV": 6.17, "charge_correction_in_that_eV": 1.29, "film's_bonds_changed": {"broken": {"Si–N": 3, "Si–O": 1}, "made": {"Si–N": 1, "Si–O": 2}}, "neighbours_Å": "N 1.85, N 1.99, Si 2.40", "guest's_Bader_charge_e": 0.68, "cell's_moment_μB": 2.0, "guest's_Hirshfeld_moment_μB": 1.7, "lowest_empty_level": {"over_the_film's_valence_edge_eV": -0.35, "share_on_the_guest": 0.45}, "atoms_within_3.6_Å_of_the_guest_xyz": "N 1.19 -1.41 0.04; N -1.79 0.89 -0.02; Si 1.42 1.08 1.61; O 0.22 1.22 2.69; N 0.26 2.75 -1.37; O 1.23 0.71 -2.75; Si -2.48 0.97 -1.63; Si 2.13 -1.98 -1.44; O -1.41 1.38 -2.78; O 2.50 0.10 2.31; Si 0.15 1.94 -2.85; Si -2.96 1.27 1.26; O -1.23 -1.70 -2.77; N 2.12 2.58 1.08"}}}, "+3": {"mean_from_its_crystal_eV": {"r²SCAN": 9.61, "r²SCAN+rVV10": 9.48, "PBEsol": 9.69}, "mean_from_the_free_atom_eV": {"r²SCAN": 1.53, "r²SCAN+rVV10": 0.91, "PBEsol": 0.23, "HSE06": 1.58, "DD-PBE0": 1.53}, "r²SCAN_lowest_sites": {"cell 1": {"from_its_crystal_eV": 9.78, "charge_correction_in_that_eV": 2.74, "film's_bonds_changed": {"broken": {"Si–N": 1}, "made": {"Si–O": 1}}, "neighbours_Å": "N 1.95, N 2.13, N 2.19, O 2.40", "guest's_Bader_charge_e": 1.37, "cell's_moment_μB": 3.0, "guest's_Hirshfeld_moment_μB": 2.34, "lowest_empty_level": {"over_the_film's_valence_edge_eV": -0.61, "share_on_the_guest": 0.71}, "atoms_within_3.6_Å_of_the_guest_xyz": "N -0.22 -1.23 1.50; N 0.65 -1.24 -1.61; N -0.36 1.41 -1.63; O -1.80 1.51 0.45; Si -0.01 0.01 -2.71; Si -2.08 1.68 -1.22; Si -1.34 -2.47 1.00; N -1.34 -3.01 -0.62; Si -0.13 -2.90 -1.79; O 0.46 0.50 3.35; O -3.00 0.41 -1.61; Si -0.10 -1.00 3.28; O -2.77 -1.75 1.39"}, "cell 2": {"from_its_crystal_eV": 9.45, "charge_correction_in_that_eV": 2.78, "film's_bonds_changed": {"broken": {"Si–N": 2, "Si–O": 1}, "made": {"Si–O": 2}}, "neighbours_Å": "N 1.85, N 1.88, N 2.00", "guest's_Bader_charge_e": 1.13, "cell's_moment_μB": 1.0, "guest's_Hirshfeld_moment_μB": 0.81, "lowest_empty_level": {"over_the_film's_valence_edge_eV": -0.69, "share_on_the_guest": 0.69}, "atoms_within_3.6_Å_of_the_guest_xyz": "N -1.83 0.13 0.28; N 1.39 -1.20 0.39; N 0.41 1.65 -1.05; Si 1.77 -0.24 1.88; Si -2.41 0.09 -1.38; Si 1.69 2.22 0.15; Si 0.26 0.93 -2.64; O 0.42 -0.26 2.80; O 1.45 -0.17 -2.49; O -1.36 0.51 -2.55; N 2.43 1.38 1.50; Si 2.15 -2.36 -0.72; Si -0.43 3.22 -0.83; Si -2.89 0.39 1.67"}}}}, "doubts": ["Some of these results are doubtful; see the notes after them."], "notes_on_the_results": {"doubts": ["At charge −1, the cells' sites rank quite differently in PBEsol than in r²SCAN, so the mean there is probably too high, and its levels unsure.", "At charge +2, the cells' sites rank quite differently in DD-PBE0 than in r²SCAN, so the mean there is probably too high, and its levels unsure."]}, "run_times": ["the guest's starting places, by geometry alone, 2 runs: 10 to 14 s each on 4 vCPUs (AMD EPYC 9755).", "relaxations with a learned potential, and not DFT, 20 runs (111 atoms): 3 to 21 s each on one shared H100.", "relaxations at each charge, in r²SCAN at the searches' cutoff, in our DFT code, 2 runs (111 atoms): 344 to 421 s each on one H100.", "single points in r²SCAN, then r²SCAN+rVV10, then PBEsol, with the search for lower states, in our DFT code, 12 runs (110 to 111 atoms): 59 to 503 s each on 8 vCPUs (AMD EPYC, AMD EPYC 9755).", "single points in HSE06, then DD-PBE0, with the search for lower states, in our DFT code, 2 runs (110 atoms): 13 s each on one H200.", "relaxations of the film with the guest taken out, in r²SCAN at the searches' cutoff, in our DFT code, 2 runs (110 atoms): 567 to 1,342 s each on 4 vCPUs (AMD EPYC 9755).", "single points in HSE06, then DD-PBE0, with the search for lower states, in our DFT code, 10 runs (111 atoms): 31 to 53 s each on one H100.", "single points in r²SCAN, with the search for lower states, in our DFT code (110 atoms): 255 s on 8 vCPUs (AMD EPYC 9755).", "the free atom in r²SCAN, in our DFT code (1 atoms): 30 s on 8 vCPUs (AMD EPYC).", "the free atom in r²SCAN+rVV10, in our DFT code (1 atoms): 38 s on 8 vCPUs (AMD EPYC).", "the free atom in PBEsol, in our DFT code (1 atoms): 22 s on 8 vCPUs (AMD EPYC).", "the free atom in HSE06, in our DFT code (1 atoms): 49 s on 8 vCPUs (AMD EPYC).", "the free atom in DD-PBE0, in our DFT code (1 atoms): 81 s on 8 vCPUs (AMD EPYC 9755).", "the guest's own crystal, relaxed in r²SCAN, in our DFT code (2 atoms): 19 s on 8 vCPUs (AMD EPYC).", "the guest's own crystal, relaxed in r²SCAN+rVV10, in our DFT code (2 atoms): 22 s on 8 vCPUs (AMD EPYC).", "the guest's own crystal, relaxed in PBEsol, in our DFT code (2 atoms): 13 s on 8 vCPUs (AMD EPYC)."]}